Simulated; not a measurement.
{"formula": "MnGe2I6", "space_group": "P-31m", "property": "altermagnetism and spin splitting", "method": {"name": "r²SCAN+U+rVV10 (U = 1.7 eV on Mn)", "program": "dft", "known_error": "Its classing of a given order agreed with a second analysis for all 137 antiferromagnets in our tests, so it is as sure as the calculated order and structure."}, "notes": ["In the calculated order, spins are opposed in all of the Mn–Mn pairs at 6.87 Å and in none at 7.28 Å. The real crystal's pattern can be another.", "The values leave out spin–orbit coupling.", "The remaining notes are on the crystal's structure and ground state.", "In our tests on five chlorides and bromides, the gap in r²SCAN with a U was up to 1.5 eV too narrow.", "With spin–orbit coupling a gap in r²SCAN+U+rVV10 is usually too narrow, so it needn't be nearer the real one than the gap without.", "r²SCAN+U+rVV10 can choose the wrong magnetic order, or give one to a crystal that really has none."], "caution": "The crystal's structure or ground state is in some doubt; see the notes after the results.", "structure": {"cell": {"a": 7.283, "c": 6.867}, "sites": [["Mn", "1a", 0, 0, 0], ["Ge", "2c", "1/3", "2/3", 0], ["I", "6k", 0.3257, 0, 0.2493]], "relaxed_in": "r²SCAN+U+rVV10 (U = 1.7 eV on Mn)", "starting_structure": "a calculated one from the Alexandria database"}, "values": {"is_altermagnet": false, "largest_spin_moment_within_a_sphere_μB": 4.62}, "ground_state": {"method": "r²SCAN+U+rVV10", "program": "dft", "energy_above_hull_meV_per_atom": 1, "magnetic_order": "antiferromagnetic"}, "notes_on_the_results": {"notes": ["It isn't an altermagnet, since a translation takes one spin's atoms to the other's, which makes the two spins' bands the same at every k-point. None of the orders that were searched is one.", "The remaining notes are on the crystal's structure and ground state.", "The ground state's band edges weren't searched for again with spin–orbit coupling, so its gap with that may be too wide."]}}